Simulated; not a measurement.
{"formula": "LiCa2C3H", "space_group": "P4/mbm", "property": "band gap under pressure", "method": {"name": "r²SCAN, from cells of slightly less and more volume with the shape and atoms relaxed, at 0 K", "program": "dft", "known_error": "In our tests of r²SCAN on nine mostly stiff crystals without moments, the gap's dE/d ln V was on average 1.0 eV from the measured one and its dE/dP 7 meV per GPa, though a soft crystal's error per GPa can be many times that."}, "notes": ["The remaining notes are on the crystal's structure and ground state.", "The gap in r²SCAN is typically 20 to 30% too narrow, by our tests."], "caution": "Some of these results are doubtful; see the notes after them.", "values": {"gap_slope_with_pressure_meV_per_GPa": -0.8, "gap_slope_with_log_volume_eV": 0.06, "least_direct_gap_slope_with_log_volume_eV": -0.38, "hydrostatic_bulk_modulus_GPa": 78.8}, "structure": {"cell": {"a": 6.792, "c": 3.75}, "sites": [["Li", "2a", 0, 0, 0], ["Ca", "4h", 0.1815, 0.6815, 0.5], ["C", "2d", 0, 0.5, 0], ["C", "4g", 0.3624, 0.8624, 0], ["H", "2b", 0, 0, 0.5]], "relaxed_in": "r²SCAN", "starting_structure": "a measured one from the Crystallography Open Database"}, "ground_state": {"method": "r²SCAN", "program": "dft", "energy_above_hull_meV_per_atom": 0, "band_gap_eV": 1.56, "magnetic_order": "none"}, "notes_on_the_results": {"notes": ["With 2% less and more volume (steps of 0.02 in ln V), and the shape and atoms relaxed, the pressure changes by +1.64 and −1.51 GPa, which is a bulk modulus of 78.8 GPa. Each 1% of volume changes a by 0.38% and c by 0.25%.", "The r²SCAN gap changes by −2 meV when squeezed and by 0 meV when stretched, so dE/d ln V is 0.06 eV and dE/dP is −0.8 meV per GPa. The two sides differ, so that slope is rough.", "The least direct gap changes by +7 meV when squeezed and by −8 meV when stretched, so its dE/d ln V is −0.38 eV and its dE/dP is 4.8 meV per GPa.", "A slope of under 1 eV in the volume is within the method's error, so even its sign is unsure."]}, "run_times": {"this_property": ["r²SCAN relaxation in a fixed cell, 5 runs (14 atoms, 216 k-points): from 5 s (1 step) to 9 s (3 steps) on 16 vCPUs (AMD EPYC), summing to 38 s.", "r²SCAN single point with band energies, 3 runs (14 atoms, 48 k-points, bands at 40 k-points): 9 to 13 s each on 4 vCPUs (AMD EPYC), summing to 32 s.", "Together these used 12 vCPU-minutes."]}}